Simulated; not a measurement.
{"formula": "Ca2La8Cr5Ti5O30", "space_group": "P-1", "property": "band gap", "method": {"name": "HSE06, without phonons or spin–orbit coupling", "program": "dft", "known_error": "In our tests on 44 magnetic insulators of 3d metals, HSE06 missed the measured gap, mostly an edge of absorption, by 0.7 eV on average, and was usually too wide."}, "notes": ["The least direct gap is taken within one spin.", "HSE06's band edges were sought on its k-mesh, at points where the ground state's bands lie at or near their edges, and where its own levels pointed to a narrower gap. So a place that symmetry doesn't fix is usually taken from those bands, and is only rough.", "HSE06 can hold up moments and open a false gap in a compound that is really a metal, as many with one d electron or a mixed valence are.", "Coordinates of k are in the reciprocal axes of the conventional cell.", "The remaining notes are on the crystal's structure and ground state.", "r²SCAN+U can choose the wrong magnetic order, or give one to a crystal that really has none."], "caution": "The crystal's structure or ground state is in some doubt; see the notes after the results.", "structure": {"cell": {"a": 5.544, "b": 5.568, "c": 22.478, "alpha": 89.9, "beta": 97.37, "gamma": 119.9}, "sites": [["Ca", "2i", 0.0984, 0.5457, 0.6584], ["La", "2i", 0.1042, 0.0539, 0.1493], ["La", "2i", 0.2854, 0.143, 0.4471], ["La", "2i", 0.3017, 0.6529, 0.9502], ["La", "2i", 0.5028, 0.2552, 0.753], ["Cr", "1a", 0, 0, 0], ["Cr", "2i", 0.1995, 0.601, 0.8007], ["Cr", "2i", 0.4011, 0.7002, 0.0993], ["Ti", "1g", 0, 0.5, 0.5], ["Ti", "2i", 0.201, 0.0986, 0.3001], ["Ti", "2i", 0.4072, 0.205, 0.602], ["O", "2i", -0.0568, 0.2631, 0.7476], ["O", "2i", 0.0988, 0.1184, 0.6458], ["O", "2i", 0.0727, 0.8218, 0.7514], ["O", "2i", 0.1313, 0.7805, 0.0495], ["O", "2i", 0.1124, 0.4962, 0.1519], ["O", "2i", 0.2576, 0.3425, 0.0523], ["O", "2i", 0.1704, 0.8847, 0.5436], ["O", "2i", 0.2592, 0.6875, 0.4412], ["O", "2i", 0.2944, 0.4185, 0.5467], ["O", "2i", 0.3284, 0.3789, 0.8506], ["O", "2i", 0.3093, 0.0952, 0.9528], ["O", "2i", 0.4566, 0.9432, 0.8535], ["O", "2i", 0.3357, 0.4628, 0.3454], ["O", "2i", 0.4917, 0.3065, 0.2453], ["O", "2i", 0.4866, 0.029, 0.3497]], "relaxed_in": "r²SCAN+U (U = 1 eV on Cr and 1.4 eV on Ti)", "starting_structure": "a calculated one from the Materials Project"}, "values": {"band_gap_eV": 1.08, "gap_type": "indirect", "valence_top_at": "near k = (−0.63, 0.33, 0.38)", "conduction_bottom_at": "Γ", "least_direct_gap_eV": 1.45, "least_direct_gap_at": "near k = (−0.5, 0.23, 0.33)", "sizes_of_the_largest_moments_within_atomic_spheres_μB": {"Cr": 2.41, "Ti": 0.63}}, "ground_state": {"method": "r²SCAN+U", "program": "dft", "energy_above_hull_meV_per_atom": 11, "band_gap_eV": 0.42, "magnetic_order": "ferrimagnetic"}, "notes_on_the_results": {"notes": ["Both edges belong to the spin of the negative moments.", "The remaining notes are on the crystal's structure and ground state.", "The crystal's relaxation moved far from the starting structure.", "The lowest calculated mixture of competing phases rests on the fitted energy of Cr, with which that metal's compounds are usually off by 0.1 eV for each of its atoms, and seldom by over 0.3. Alloys and other metal-rich compounds of Cr are left out in r²SCAN+U, and one of them might lower the mixture."]}, "run_times": {"this_property": ["HSE06 single point with band energies (50 atoms, 16 k-points, bands at 8 k-points, spin-polarised): 3.5 min on 32 vCPUs (Intel Xeon)."]}}